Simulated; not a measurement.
{"formula": "Cs3Pu2Cl8", "space_group": "P-1", "property": "magnetic ground state among collinear orders", "method": {"name": "r²SCAN+U (U = 1 eV on Pu)", "program": "dft", "known_error": "Our tests don't give its error for the magnetic order of a compound of Np or Pu, and it can choose the wrong order, or give one to a crystal that really has none."}, "notes": ["The moments are spins alone, and a site's is that within a sphere whose radius is about 0.4 of its atom's shortest bond.", "The values with spin–orbit coupling rest on a further run, with no atom moved and the spins started along c. All the others leave it out. A small change in an actinide's spin doesn't show that the coupling matters little.", "In our tests, r²SCAN+U put plutonium's dihalides, Pu₂Cl₅ and Pu₂Br₅ 40 to 110 meV per atom below mixtures of the metal and the trihalide. That is doubtful, since a study of the phase diagram of Pu and PuCl₃ found no lower chloride (Los Alamos report LADC-5728).", "The moments on plutonium are the spins alone, without the orbital moment, which opposes the spin and is usually as large or larger. The real moments on plutonium, and their order, may be quite different, or they may vanish. With five 5f electrons plutonium's real moment is about 1 μB at most, and with six it is zero, so a larger spin here doesn't mean a larger real moment."], "caution": "Some of these results are doubtful; see the notes after them.", "structure": {"cell": {"a": 7.108, "b": 8.133, "c": 10.226, "alpha": 111.67, "beta": 90.1, "gamma": 111.69}, "sites": [["Cs", "1a", 0, 0, 0], ["Cs", "2i", 0.4566, 0.8512, 0.2192], ["Pu", "2i", 0.2404, 0.4738, 0.6139], ["Cl", "2i", 0.031, 0.7216, 0.6502], ["Cl", "2i", 0.071, 0.2552, 0.7684], ["Cl", "2i", 0.493, 0.2763, 0.5073], ["Cl", "2i", 0.492, 0.7486, 0.8658]], "relaxed_in": "r²SCAN+U (U = 1 eV on Pu)", "starting_structure": "a calculated one from the Alexandria database"}, "values": {"magnetic_order": "ferromagnetic", "kind_of_order_is_decided_in_this_method": false, "net_moment_μB_per_formula_unit": 11.0, "magnetisation_T": 0.25, "site_moments_μB": {"Pu": 5.1}, "with_spin_orbit": {"sizes_of_spin_moments_μB": {"Pu": 4.94}, "net_spin_moment_μB_per_formula_unit": 10.73}, "without_it_on_the_same_k_points": {"sizes_of_spin_moments_μB": {"Pu": 5.1}, "net_spin_moment_μB_per_formula_unit": 11.0}}, "ground_state": {"method": "r²SCAN+U", "program": "dft", "energy_above_hull_meV_per_atom": 22}, "notes_on_the_results": {"notes": ["By their coarse meshes of k-points, the list's energies can be several meV off.", "The magnetic order is undecided, since the lowest states are too close to rank with confidence. One of them has opposed spins and no net moment, and the values are for another.", "This is the lowest state found from 17 collinear starts. The list's distances and energies, per Pu, are from rougher runs with fewer k-points, on the structure relaxed from parallel spins. With the full k-points, and relaxed only where that promised a gain, the best other state lies within 0.1 meV per Pu of it. The list leaves out further states, from +1.0 up.", "The electrons with a U may settle in several states, and this is the lowest that a search found in this cell."]}}